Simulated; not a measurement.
{"formula": "Ba2CrF6", "space_group": "Cmce", "property": "Bader charges", "method": {"name": "r²SCAN+U (U = 1 eV on Cr), with Bader's analysis of the density", "program": "our DFT code", "known_error": "In our tests on over 100 crystals, our DFT code's and VASP's mean charges of an element differed by 0.01 e in the median, and by about 0.3 e at most, in perchlorates, where our DFT code's match a calculation with all the electrons."}, "notes": ["A Bader charge is not an oxidation state: in a salt it's usually smaller, and in an alloy it also counts how the atoms share the space.", "Our own script averages the atoms' charges, and gives any maximum of the density on a bond between two like atoms of a non-metal or metalloid to those atoms.", "The remaining notes are on the crystal's structure and ground state.", "In our tests on five chlorides and bromides, the gap in r²SCAN with a U was up to 1.5 eV too narrow. We have tested no fluoride, whose gap may be several eV too narrow.", "r²SCAN+U can choose the wrong magnetic order, or give one to a crystal that really has none."], "caution": "The crystal's structure or ground state is in some doubt; see the notes after the results.", "structure": {"cell": {"a": 15.96, "b": 5.914, "c": 5.993}, "sites": [["Ba", "8d", 0.3468, 0, 0], ["Cr", "4a", 0, 0, 0], ["F", "8d", 0.1224, 0, 0], ["F", "8e", 0.25, 0.2481, 0.25], ["F", "8f", 0, 0.301, 0.1485]], "relaxed_in": "r²SCAN+U (U = 1 eV on Cr)", "starting_structure": "a calculated one from the Materials Project"}, "values": {"mean_charges_e": {"Ba": 1.72, "Cr": 1.56, "F": -0.83}, "mean_basin_volumes_Å3": {"Ba": 23.4, "Cr": 10.4, "F": 14.0}}, "ground_state": {"method": "r²SCAN+U", "program": "our DFT code", "energy_above_hull_meV_per_atom": 34, "magnetic_order": "ferromagnetic", "kind_of_order_is_decided_in_this_method": false}, "notes_on_the_results": {"notes": ["The remaining notes are on the crystal's structure and ground state.", "The crystal's relaxation moved far from the starting structure.", "The lowest calculated mixture of competing phases rests on the fitted energy of Cr, with which that metal's compounds are usually off by 0.1 eV for each of its atoms, and seldom by over 0.3. Alloys and other metal-rich compounds of Cr are left out in r²SCAN+U, and one of them might lower the mixture.", "The magnetic order is undecided, since the lowest states are too close to rank with confidence."]}, "run_times": {"this_property": ["Our DFT code, r²SCAN+U single point with Bader charges (18 atoms, 160 k-points, spin-polarised): 33 s on 16 vCPUs (AMD EPYC)."]}}